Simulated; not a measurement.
{"formula": "Tl2RuBrCl5", "space_group": "Fmm2", "property": "effective masses", "method": {"name": "r²SCAN+rVV10 without spin–orbit coupling or phonons, as the bare bands' conductivity masses, averaged over each edge's carriers at 300 K", "program": "The DFT code and BoltzTraP2 26.3.1"}, "notes": ["The layers lie in the ab plane.", "A carrier's mass is the harmonic mean over directions.", "The distance to the next band is the least at one k-point, among the states within 0.1 eV of the edge.", "Spin–orbit coupling on its heavy atoms can change the masses markedly.", "The moments are held in their order, which a real crystal may have lost at 300 K. Another order, even of nearly the same energy, can halve or double a heavy mass.", "The remaining notes are on the crystal's structure and ground state.", "Without a U, the gap in r²SCAN+rVV10 of a compound with moments on an open d shell can be several times too narrow.", "The magnetic orders were compared without spin–orbit coupling, which is strong on Ru, and can change which is lowest.", "r²SCAN+rVV10 can choose the wrong magnetic order, or give one to a crystal that really has none."], "caution": "Some of these results are doubtful; see the notes after them.", "structure": {"cell": {"a": 9.324, "b": 9.959, "c": 10.009}, "sites": [["Tl", "8b", 0.25, 0.25, 0], ["Ru", "4a", 0, 0, 0.2494], ["Br", "4a", 0, 0, 0.4973], ["Cl", "4a", 0, 0, 0.0139], ["Cl", "8c", 0, 0.2358, 0.2498], ["Cl", "8d", 0.2463, 0, 0.2513]], "relaxed_in": "r²SCAN+rVV10", "starting_structure": "a calculated one from the Alexandria database"}, "values": {"electron_mass_mₑ": 5.4, "electron_masses_by_direction_mₑ": {"along a": 4.5, "along c": 4.8, "along b": 7.8}, "electron_mass_within_layers_mₑ": 5.7, "electron_density_of_states_mass_mₑ": 8.1, "effective_density_of_conduction_states_at_300_K_per_cm3": 5.8e+20, "distance_to_the_next_conduction_band_of_its_spin_eV": 0.0, "hole_mass_mₑ": 5.1, "hole_masses_by_direction_mₑ": {"along b": 3.5, "along c": 4.2, "along a": 14}, "hole_mass_within_layers_mₑ": 5.7, "hole_density_of_states_mass_mₑ": 6.1, "effective_density_of_valence_states_at_300_K_per_cm3": 3.8e+20, "distance_to_the_next_valence_band_of_its_spin_eV": 0.48}, "ground_state": {"method": "r²SCAN+rVV10", "program": "dft", "energy_above_hull_meV_per_atom": 2, "magnetic_order": "antiferromagnetic"}, "notes_on_the_results": {"notes": ["The gap of these bands, 0.30 eV, is well under HSE06's, 1.43, so their edges may be other states than the real ones, or have other shapes.", "The magnetic cell is twice as large as the crystal's primitive cell. That folds the bands, so the next band can be the same one, brought from another wavevector.", "The remaining notes are on the crystal's structure and ground state.", "The crystal's relaxation began in space group I4mm with 9 atoms in the primitive cell, and didn't keep that symmetry."], "on_the_method": {"known_error": "We have no test on magnets or on bands as narrow as its electrons' and holes', whose masses depend strongly on the functional, and whose real carriers often hop as small polarons."}}, "run_times": {"this_property": ["r²SCAN+rVV10 single point with band energies, 5 runs (18 atoms, 108 k-points, spin-polarised): from 19 s (bands at 26 k-points) to 3.6 min (bands at 320 k-points) on 16 vCPUs, summing to 11 min.", "BoltzTraP2, band interpolation and Boltzmann transport (18 atoms, 6 bands, 298 irreducible k-points): 3 s on 4 vCPUs (AMD EPYC).", "Together these used 3.0 vCPU-hours."]}}